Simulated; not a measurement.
{"formula": "Ba2P6O17", "space_group": "P2_1", "property": "refractive index and optical absorption", "method": {"name": "r²SCAN by independent particles, moved to HSE06's gap, without excitons, local fields, phonons or spin–orbit coupling", "program": "dft", "known_error": "In our tests on 54 crystals with direct gaps over 1.2 eV, it missed the refractive index measured below the gap by 3% on average, while Abbe numbers were about a quarter too high, and absorption near the edge was often only half the measured."}, "notes": ["The onsets share the error of HSE06's gap. In our tests on 19 crystals other than halides to which it gave over 6 eV, HSE06 missed the measured gap, mostly an edge of absorption, by 0.65 eV on average, and was usually too narrow.", "The remaining notes are on the crystal's structure and ground state.", "The gap in r²SCAN is typically 20 to 30% too narrow, by our tests."], "caution": "The crystal's structure or ground state is in some doubt; see the notes after the results.", "values": {"refractive_index_at_long_wavelengths": 1.59, "electronic_permittivity": 2.54, "refractive_index_at_589_nm": 1.6, "refractive_index_at_589_nm_by_polarisation": {"along b": 1.6, "at 8° from c": 1.61, "nearly perpendicular to the bc plane": 1.61}, "birefringence_at_long_wavelengths": 0.014, "birefringence_at_589_nm": 0.014, "abbe_number": 80, "onset_of_direct_absorption_at_1_per_μm_eV": 8.19, "onset_above_band_gap_eV": 0.74, "onset_of_direct_absorption_at_10_per_μm_eV": 9.11, "direct_absorption_at_589_nm_per_μm": 0, "efficiency_of_an_ideal_solar_cell_0.5_μm_thick_by_direct_absorption_percent": 0.0}, "structure": {"cell": {"a": 7.388, "b": 13.424, "c": 7.46, "beta": 105.64}, "sites": [["Ba", "2a", 0.1148, 0, 0.2639], ["Ba", "2a", 0.163, 0.2163, 0.7048], ["P", "2a", 0.009, 0.7818, 0.8253], ["P", "2a", 0.0643, 0.4972, 0.2775], ["P", "2a", 0.3864, 0.6918, 0.8448], ["P", "2a", 0.3905, 0.4778, 0.8564], ["P", "2a", 0.3994, 0.7827, 0.4983], ["P", "2a", 0.4789, 0.4688, 0.2765], ["O", "2a", 0.0383, 0.3805, 0.3032], ["O", "2a", 0.0188, 0.2998, 0.9891], ["O", "2a", 0.0595, 0.5474, 0.4532], ["O", "2a", 0.0618, 0.0365, 0.8984], ["O", "2a", 0.0813, 0.1991, 0.2996], ["O", "2a", 0.2039, 0.821, 0.4327], ["O", "2a", 0.2272, 0.4104, 0.7952], ["O", "2a", 0.2374, 0.7727, 0.8556], ["O", "2a", 0.2759, 0.5082, 0.2533], ["O", "2a", 0.2939, 0.5879, 0.8676], ["O", "2a", 0.3691, 0.0316, 0.6132], ["O", "2a", 0.3971, 0.6903, 0.6374], ["O", "2a", 0.4319, 0.2077, 0.0205], ["O", "2a", 0.4638, 0.9859, 0.2433], ["O", "2a", 0.4726, 0.3598, 0.3478], ["O", "2a", 0.4964, 0.4574, 0.0725], ["O", "2a", 0.4905, 0.2532, 0.6297]], "relaxed_in": "r²SCAN", "starting_structure": "a calculated one from the Materials Project"}, "ground_state": {"method": "r²SCAN", "program": "dft", "energy_above_hull_meV_per_atom": 0, "magnetic_order": "none"}, "notes_on_the_results": {"notes": ["Every transition is moved up by 1.18 eV, which makes the least direct gap 7.44 eV, as in HSE06. That is also its band gap.", "The transition across r²SCAN's least direct gap, at Γ, is weak: its Kane energy 2|p|²/m is 0.01 eV, as a mean over polarisations. The first transition at that point whose mean Kane energy is 1 eV or more lies 1.36 eV higher.", "Direct absorption that is under 1 per μm, but can still matter in a thick piece, begins at the least direct gap of 7.44 eV.", "Some polarisation reaches 1 per μm at 8.16 eV, and at 8.29 eV all of them do, a spread of 0.13 eV. The first polarisation lies along b and the last at 52° from c, 90° apart.", "Up to 14 eV, the mean ε₂, smoothed by 0.1 eV, has a peak of 3.4 at 10.8 eV.", "The remaining notes are on the crystal's structure and ground state.", "Learned potentials relaxed some other structures of this formula and put them higher, and DFT didn't calculate them, so one may still be lower."]}, "run_times": {"this_property": ["HSE06 single point with band energies (50 atoms, 12 k-points, bands at 6 k-points): 49 s on 32 vCPUs (AMD EPYC).", "r²SCAN single point with independent-particle optics (50 atoms, 32 k-points, 333 bands, k·p interpolation between the k-points): 1.9 min on 16 vCPUs (AMD EPYC).", "r²SCAN single point with independent-particle optics (50 atoms, 32 k-points, 1 k-point for the optics, 123 empty bands): 56 s on 16 vCPUs (AMD EPYC).", "Together these used 71 vCPU-minutes."]}}